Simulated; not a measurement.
{"formula": "CrTaO4", "space_group": "I4_1md", "property": "band gap and magnetic moments under pressure", "method": {"name": "r²SCAN+U (U = 1 eV on Cr), from cells of slightly less and more volume with the shape and atoms relaxed, at 0 K", "program": "dft", "known_error": "In our tests of r²SCAN on nine mostly stiff crystals without moments, the gap's dE/d ln V was on average 1.0 eV from the measured one and its dE/dP 7 meV per GPa, though a soft crystal's error per GPa can be many times that, and those tests say nothing of a magnet's slopes."}, "notes": ["The slopes leave out spin–orbit coupling, which can change them.", "The remaining notes are on the crystal's structure and ground state.", "In our tests on oxides, the gap in r²SCAN with a U missed measured ones by 0.5 eV on average, and was about as often too wide as too narrow.", "r²SCAN+U can choose the wrong magnetic order, or give one to a crystal that really has none."], "caution": "Some of these results are doubtful; see the notes after them.", "values": {"gap_slope_with_pressure_meV_per_GPa": null, "gap_slope_with_log_volume_eV": null, "least_direct_gap_slope_with_log_volume_eV": null, "log_moment_slope_with_log_volume": 0.23, "hydrostatic_bulk_modulus_GPa": 232}, "measured": ["Measured on TaCrO4 (alloy, P42/mnm): bulk modulus 181 GPa."], "structure": {"cell": {"a": 6.583, "c": 6.034}, "sites": [["Cr", "4a", 0, 0, 0], ["Ta", "4a", 0, 0, 0.4897], ["O", "8b", 0, 0.1958, 0.7503], ["O", "8b", 0, 0.1982, 0.2559]], "relaxed_in": "r²SCAN+U (U = 1 eV on Cr)", "starting_structure": "a calculated one from the Materials Project"}, "ground_state": {"method": "r²SCAN+U", "program": "dft", "energy_above_hull_meV_per_atom": 0, "band_gap_eV": 2.64, "band_gap_with_spin_orbit_eV": 2.63, "magnetic_order": "antiferromagnetic"}, "notes_on_the_results": {"notes": ["With 2% less and more volume (steps of 0.02 in ln V), and the shape and atoms relaxed, in the same magnetic order, the pressure changes by +4.87 and −4.43 GPa, which is a bulk modulus of 232 GPa. Each 1% of volume changes a by 0.37% and c by 0.26%.", "The r²SCAN+U gap changes by −23 meV when squeezed and by +14 meV when stretched. Those make no single slope. The squeezed side alone gives a dE/d ln V of 1.16 eV and the stretched side 0.70, and neither counts as a result.", "The least direct gap changes by −17 meV when squeezed and by +7 meV when stretched. Those make no single slope. The squeezed side alone gives a dE/d ln V of 0.84 eV and the stretched side 0.36, and neither counts as a result.", "The integral of the spin density's size, which is 0.52 μB per atom, changes by −0.45% when squeezed and by +0.47% when stretched, so d ln m/d ln V is 0.23.", "The remaining notes are on the crystal's structure and ground state.", "Only estimates put some other structures of this formula higher, so one may still be lower. They rest partly on a stored DFT result in the DFT code's r²SCAN+U+rVV10, shifted by a fit to the scale of the DFT code's r²SCAN+U, and partly on a structure that a learned potential relaxed, and DFT didn't."]}, "run_times": {"this_property": ["r²SCAN+U relaxation in a fixed cell, 7 runs (24 atoms, 144 k-points, spin-polarised): from 43 s (3 steps) to 91 s (6 steps) on 16 vCPUs (AMD EPYC), summing to 6.7 min.", "r²SCAN+U single point with band energies, 3 runs (24 atoms, 144 k-points, bands at 55 k-points, spin-polarised): 34 to 39 s each on 16 vCPUs (AMD EPYC), summing to 1.9 min.", "Together these used 2.3 vCPU-hours."]}}